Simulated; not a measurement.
{"formula": "Ni2VGa", "space_group": "Fm-3m", "property": "pair of antisites", "of": {"defect": "Ni and V on each other's sites", "charge": 0}, "method": {"name": "r²SCAN supercell, relaxed in a fixed cell", "program": "dft", "known_error": "It wasn't checked against measurement; in our tests larger cells changed it by up to 0.52 eV, and may change it by more where the two atoms aren't neighbours or leave their sites."}, "notes": ["Two nearby atoms of unlike elements, from among Ga, Ni and V, were exchanged in a supercell of 64 atoms that repeats every 9.9 Å, and all atoms were relaxed in the fixed cell."], "values": {"energy_to_exchange_two_nearby_atoms_eV": 0.26}, "structure": {"cell": {"a": 5.741}, "sites": [["Ni", "8c", 0.25, 0.25, 0.25], ["V", "4a", 0, 0, 0], ["Ga", "4b", 0.5, 0.5, 0.5]], "relaxed_in": "r²SCAN", "starting_structure": "a measured one from the Crystallography Open Database"}, "ground_state": {"method": "r²SCAN", "program": "dft", "energy_above_hull_meV_per_atom": 15, "magnetic_order": "none"}, "notes_on_the_results": {"notes": ["The cheapest pair is Ni–V (2.49 Å), whose exchange takes 0.26 eV.", "The mean distance to the atoms that were nearest to each site goes from 2.49 to 2.53 Å with V on Ni's site (3 V, 1 Ni and 4 Ga) and from 2.49 to 2.54 Å with Ni on V's site (1 V and 7 Ni).", "The exchanged atoms' moments: V −0.8 μB, against +0.0 on its own site. Each is counted in a sphere whose size follows the atom's shortest bond, so part of a change can come from that. It has a net moment of 0.69 μB.", "A learned potential (PET-OMat) gave DFT its first guesses, and found no other low minimum by pushing the atoms around this pair, leaving aside any in which it goes back. Also relaxed: Ga–V (2.87 Å), 0.18 eV higher; Ga–Ni (2.49 Å), 0.78 eV higher. That comparison is only on the relaxation's coarser k-points."]}, "run_times": {"this_property": ["The learned potential PET-OMat, relaxations of a supercell with an antisite pair (64 atoms, 3 defect positions): 53 s on 16 vCPUs (AMD EPYC).", "r²SCAN relaxation in a fixed cell, 8 runs (64 atoms, 3×3×3 k-mesh): from 39 s (4 steps) to 9.1 min (spin-polarised, 11 steps) on 16 vCPUs (AMD EPYC), summing to 22 min.", "r²SCAN single point, 7 runs (64 atoms): from 1.7 min (3×3×3 k-mesh, spin-polarised) to 8.6 min (6×6×6 k-mesh, spin-polarised) on 16 vCPUs (AMD EPYC), summing to 22 min.", "r²SCAN single point, 2 runs (4 atoms): 4 s (432 k-points) and 7 s (3,456 k-points) on 4 vCPUs (AMD EPYC).", "Together these used 12 vCPU-hours.", "Its runs, timed or not, include those on the perfect crystal."]}}